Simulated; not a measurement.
{"material": "amorphous C₇₆Si₁₃H₁₁ at 2.265 g/cm³", "family": "covalent amorphous films", "design": {"base": "C", "second": "H", "second_percent": 11, "third": "Si", "third_percent": 13, "fourth": null, "fourth_percent": 0, "packing": 78}, "nominal_atomic_percent": {"C": 76.0, "H": 11.0, "Si": 13.0}, "method": "One cell of this glass, which learned potentials quenched from the melt and DFT then relaxed. One cell's values scatter about the glass's. Springs hindered gas molecules from forming while it was hot, and where there is Si they also hinder any O from bonding to C or H. The density is an input. So fast a quench leaves far more dangling bonds than a real film has, and the composition may really crystallise or unmix. VASP then calculated the cells in r²SCAN+rVV10 at one k-point, without spin. A cell counts as relaxed if no force is over 0.15 eV/Å. A learned potential proposes how the ions follow a strain or a field, and directions in which it slides are pinned. That can leave one cell's modulus a fifth too high. The moduli are Voigt's averages, an upper bound. Neighbours are counted within 0.4 Å of the sum of their covalent radii but not across four-membered rings, and their means are over the atoms other than hydrogen. The mean bond length averages each kind of bond's median, and leaves out bonds to hydrogen. The formation energy is from the elements' crystals and molecules, whose runs had their own cutoff and k-meshes, with no correction. The electrons' responses are plain r²SCAN's. The spectrum is of independent electrons on a finer mesh, with the empty bands raised by HSE06's shift. The index is at 633 nm, from ε∞ in a finite field, with that spectrum's dispersion. A defect's absorption can pull a cell's index below √ε∞.", "check_against_measurements": {"summary": "Against measurements on deposited films, at their measured densities, this method's mean error, and its root-mean-square error in a change, were: Young's modulus 15% high and 31% (9 cases, and 4 with no value); index 31% high and 76% (10 cases, and 7 with no value); dielectric constant κ 4% low and 23% (13 cases, and 1 with no value). Over amorphous materials of all sorts, they were 1% high and 2% for 50 bond lengths, and 1% high and 13% for 53 coordination numbers. The index did no better than predicting no change. No formation energy or thermal conductivity was compared.", "properties": {"Young's modulus": {"bar": "missed, with an error in a change of 31%, against a bar of 22% and 143% for predicting no change", "least_change_taken_as_resolved": "37%"}, "dielectric constant κ": {"bar": "missed, with an error in a change of 23%, against a bar of 15% and 40% for predicting no change", "least_change_taken_as_resolved": "27%"}, "mean bond length": {"bar": "missed, with an error in a change of 2.7% among films, against a bar of 2% and 22% for predicting no change", "least_change_taken_as_resolved": "4%"}, "mean coordination number": {"bar": "missed, with an error in a change of 13% (15% among films), against a bar of 10% and 69% for predicting no change", "least_change_taken_as_resolved": "17%"}}, "failed": {"refractive index": "an error in a change of 76%, against a bar of 3.5% and 18% for predicting no change"}}, "atoms_in_the_cell": {"C": 82, "H": 12, "Si": 14}, "density_g_per_cm3": 2.265, "youngs_modulus_gpa": 221.179, "mean_coordination": 3.354, "mean_bond_length_angstrom": 1.622, "formation_energy_ev_per_atom": 0.425, "pressure_gpa": -3.304, "bulk_modulus_gpa": 128.942, "shear_modulus_gpa": 91.087, "hse06_gap_between_levels_at_gamma_ev": 0.304, "failures": ["It gave no response to a field. Its gap in r²SCAN is under 0.25 eV, which is too narrow for a finite field."], "structure_from_the_learned_potential": {"cubic_cell_side_angstrom": 10.064, "positions_angstrom": {"C": [[8.924, 6.851, 7.434], [2.578, 5.558, 8.591], [3.67, 0.751, 2.039], [9.548, 3.673, 1.908], [4.849, 0.392, 6.37], [0.485, 5.439, 4.807], [1.318, 2.475, 5.823], [1.286, 9.947, 4.228], [4.092, 7.433, 8.926], [1.464, 4.939, 5.68], [8.171, 8.08, 7.624], [1.031, 0.154, 8.699], [7.827, 0.255, 1.102], [3.027, 6.741, 5.154], [5.357, 9.436, 7.076], [6.172, 7.062, 7.589], [5.202, 6.691, 8.484], [10.029, 6.785, 8.42], [5.461, 2.361, 4.201], [8.8, 2.002, 5.149], [9.367, 4.962, 9.934], [1.384, 4.944, 8.618], [9.436, 4.474, 4.188], [5.973, 8.177, 6.534], [2.404, 8.875, 3.995], [7.902, 0.11, 8.756], [0.413, 2.56, 10.015], [7.561, 8.607, 6.35], [1.951, 8.963, 0.493], [6.541, 2.415, 2.917], [0.752, 1.608, 2.216], [3.866, 4.834, 6.434], [0.733, 6.803, 4.219], [9.558, 4.799, 2.702], [8.156, 8.822, 8.875], [9.679, 2.798, 4.153], [3.196, 1.677, 3.146], [8.674, 9.956, 3.782], [8.094, 8.942, 1.217], [2.769, 5.499, 5.716], [0.78, 7.827, 8.69], [8.514, 0.593, 5.104], [9.585, 2.391, 2.647], [7.518, 3.936, 5.867], [4.22, 0.369, 5.047], [1.189, 1.266, 6.509], [4.62, 1.008, 1.117], [3.625, 4.699, 7.914], [7.97, 4.705, 4.696], [7.055, 2.752, 8.45], [1.138, 3.71, 7.883], [1.129, 2.494, 4.374], [2.861, 6.865, 9.227], [2.024, 7.438, 4.459], [7.606, 0.877, 9.902], [6.283, 3.842, 7.963], [1.294, 3.684, 6.478], [5.075, 3.916, 4.328], [0.049, 9.318, 3.451], [8.183, 8.146, 0.054], [7.94, 0.707, 7.465], [0.823, 2.553, 8.602], [8.152, 2.723, 6.199], [1.292, 0.156, 0.063], [1.828, 7.813, 9.709], [4.227, 1.481, 4.213], [7.791, 2.082, 7.401], [5.025, 4.406, 5.798], [7.992, 10.036, 6.257], [1.108, 0.041, 5.775], [1.005, 1.33, 7.93], [0.9, 1.397, 0.804], [6.275, 4.129, 6.556], [0.836, 9.007, 6.556], [9.769, 3.665, 0.503], [7.521, 6.655, 8.008], [0.851, 9.048, 7.961], [0.185, 5.539, 9.096], [1.625, 1.342, 3.484], [6.987, 2.158, 9.752], [9.907, 7.701, 3.407], [3.661, 9.2, 4.702]], "H": [[6.064, 2.057, 5.054], [7.792, 5.78, 4.832], [0.678, 8.038, 6.122], [3.331, 3.653, 8.086], [1.61, 3.39, 3.951], [5.622, 9.658, 8.101], [7.962, 8.035, 5.51], [4.178, 8.504, 9.052], [0.256, 9.567, 2.408], [9.141, 6.522, 6.421], [4.864, 0.206, 0.42], [4.747, 1.345, 6.885]], "Si": [[7.887, 6.283, 9.944], [4.737, 4.503, 1.045], [5.141, 4.896, 8.914], [6.472, 6.039, 1.793], [3.568, 3.738, 3.119], [0.412, 6.322, 2.111], [6.681, 4.282, 3.349], [4.58, 7.22, 2.6], [8.038, 1.247, 2.628], [2.825, 5.633, 2.089], [5.78, 2.44, 1.134], [3.073, 9.021, 2.054], [4.649, 7.698, 5.036], [8.083, 8.249, 3.018]]}}, "structure_relaxed_by_dft": {"cubic_cell_side_angstrom": 10.064, "positions_angstrom": {"C": [[8.889, 6.844, 7.401], [2.569, 5.565, 8.579], [3.684, 0.731, 2.025], [9.53, 3.674, 1.888], [4.845, 0.405, 6.42], [0.491, 5.46, 4.784], [1.343, 2.472, 5.811], [1.292, 9.95, 4.224], [4.077, 7.432, 9.035], [1.471, 4.94, 5.659], [8.138, 8.078, 7.631], [1.049, 0.146, 8.69], [7.831, 0.26, 1.106], [3.025, 6.752, 5.163], [5.307, 9.431, 7.145], [6.155, 7.077, 7.645], [5.202, 6.723, 8.563], [10.012, 6.753, 8.356], [5.508, 2.346, 4.203], [8.81, 2.015, 5.145], [9.33, 4.931, 9.884], [1.378, 4.942, 8.595], [9.442, 4.492, 4.151], [5.941, 8.184, 6.583], [2.404, 8.878, 3.986], [7.893, 0.12, 8.76], [0.413, 2.565, 9.994], [7.515, 8.617, 6.363], [1.935, 8.975, 0.491], [6.548, 2.427, 2.917], [0.765, 1.598, 2.195], [3.886, 4.846, 6.428], [0.736, 6.826, 4.233], [9.567, 4.811, 2.654], [8.169, 8.834, 8.881], [9.694, 2.813, 4.134], [3.215, 1.656, 3.149], [8.662, 9.934, 3.791], [8.121, 8.944, 1.232], [2.775, 5.491, 5.703], [0.758, 7.801, 8.678], [8.504, 0.602, 5.106], [9.601, 2.404, 2.635], [7.551, 3.974, 5.869], [4.25, 0.37, 5.08], [1.224, 1.26, 6.5], [4.663, 0.954, 1.129], [3.633, 4.72, 7.912], [7.973, 4.718, 4.656], [7.109, 2.788, 8.47], [1.132, 3.712, 7.862], [1.139, 2.498, 4.362], [2.831, 6.858, 9.249], [2.018, 7.445, 4.47], [7.617, 0.892, 9.914], [6.32, 3.844, 7.967], [1.297, 3.684, 6.457], [5.093, 3.905, 4.349], [0.056, 9.32, 3.452], [8.226, 8.16, 0.063], [7.925, 0.718, 7.466], [0.842, 2.553, 8.596], [8.192, 2.75, 6.209], [1.319, 0.152, 0.061], [1.773, 7.782, 9.72], [4.273, 1.446, 4.201], [7.834, 2.103, 7.413], [5.057, 4.436, 5.801], [7.961, 10.049, 6.259], [1.125, 0.035, 5.772], [1.043, 1.321, 7.925], [0.905, 1.397, 0.793], [6.322, 4.165, 6.555], [0.822, 9.004, 6.554], [9.736, 3.658, 0.464], [7.515, 6.647, 8.034], [0.833, 9.039, 7.961], [0.149, 5.511, 9.03], [1.637, 1.325, 3.487], [7.041, 2.194, 9.781], [9.921, 7.715, 3.384], [3.67, 9.2, 4.71]], "H": [[6.119, 2.028, 5.052], [7.789, 5.797, 4.793], [0.624, 8.043, 6.112], [3.34, 3.667, 8.059], [1.625, 3.394, 3.936], [5.515, 9.62, 8.194], [7.888, 8.042, 5.51], [4.169, 8.492, 9.256], [0.247, 9.601, 2.406], [9.068, 6.545, 6.369], [4.908, 0.141, 0.439], [4.738, 1.363, 6.931]], "Si": [[7.903, 6.3, 9.963], [4.692, 4.491, 1.041], [5.154, 4.881, 8.906], [6.466, 6.097, 1.835], [3.607, 3.735, 3.129], [0.36, 6.379, 1.97], [6.667, 4.298, 3.336], [4.517, 7.165, 2.55], [8.042, 1.242, 2.631], [2.786, 5.554, 2.049], [5.793, 2.415, 1.136], [3.05, 9.006, 2.056], [4.655, 7.693, 5.065], [8.062, 8.19, 2.997]]}}, "run_times": ["melt and quenches on learned NEPs in LAMMPS, and an anneal on PET-MAD-S 1.6, 6 runs (108 to 109 atoms): 3,217 to 7,273 s each on 4 vCPUs (AMD EPYC, Intel Xeon).", "r²SCAN+rVV10 relaxation in VASP, 5 runs (108 to 109 atoms): 199 to 501 s each on 16 vCPUs (AMD EPYC, Intel Xeon).", "a step, with no result, 3 runs: 48 to 2,182 s each on 16 vCPUs (AMD EPYC, Intel Xeon).", "r²SCAN+rVV10 elastic constants in VASP, 5 runs (108 to 109 atoms): 444 to 1,117 s each on 16 vCPUs (AMD EPYC, Intel Xeon).", "HSE06 levels in VASP, 3 runs (108 atoms): 72 to 150 s each on 16 vCPUs (AMD EPYC, Intel Xeon).", "r²SCAN optical spectrum in VASP, 3 runs (108 atoms): 247 to 473 s each on 16 vCPUs (AMD EPYC, Intel Xeon)."]}